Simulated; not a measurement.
{"formula": "Na3EuI6", "space_group": "C2", "property": "band gap", "method": {"name": "HSE06, without phonons or spin–orbit coupling", "program": "our DFT code", "known_error": "In our tests on three rock-salt chalcogenides of divalent europium, HSE06's gap was 1 to 1.5 eV narrower than the measured one, and we have no test on its other compounds."}, "notes": ["Whether the gap is direct is judged in the zone of the magnetic cell, which is twice as large as the crystal's primitive cell and folds its bands.", "With divalent europium this gap depends on the code: VASP's is usually about 0.3 eV narrower than our DFT code's.", "Spin–orbit coupling, which is left out, may narrow this gap.", "In our tests on 207 iodides, it took 0.2 eV off the gap in the median, and up to 0.5.", "HSE06 with spin–orbit coupling isn't set up here for magnets.", "The remaining notes are on the crystal's structure and ground state.", "r²SCAN can make the volume of a compound of divalent Eu 5% too small.", "r²SCAN puts europium's filled 4f states too high, so the real gap may be much wider than r²SCAN's.", "r²SCAN+rVV10 can choose the wrong magnetic order, or give one to a crystal that really has none."], "structure": {"cell": {"a": 7.886, "b": 13.632, "c": 7.529, "beta": 110.51}, "sites": [["Na", "2a", 0, 0, 0], ["Na", "2a", 0, 0.3352, 0], ["Na", "2b", 0, 0.8356, 0.5], ["Eu", "2a", 0, 0.6657, 0], ["I", "4c", 0.2472, 0.8303, 0.2494], ["I", "4c", 0.2453, 0.6675, 0.7529], ["I", "4c", 0.2483, 0.5036, 0.2516]], "relaxed_in": "r²SCAN+rVV10", "starting_structure": "a guess, made by putting other elements into another crystal's structure, and relaxing or resizing it with learned potentials"}, "values": {"band_gap_eV": 0.75, "gap_type": "indirect, but nearly direct", "least_direct_gap_eV": 0.76, "band_gap_with_spin_orbit_eV": null}, "ground_state": {"method": "r²SCAN+rVV10", "program": "our DFT code", "energy_above_hull_meV_per_atom": 45, "band_gap_eV": 0.1, "band_gap_with_spin_orbit_eV": 0.0, "magnetic_order": "antiferromagnetic"}, "run_times": {"this_property": ["Our DFT code, HSE06 single point with band energies, 3 runs (20 atoms, 12 k-points, spin-polarised): from 94 s (bands at 5 k-points) to 2.1 min (bands at 4 k-points) on 32 vCPUs (Intel Xeon), summing to 5.3 min.", "Our DFT code, PBEsol+U single point (20 atoms, 4 k-points, spin-polarised): 2.4 min on 4 vCPUs (AMD EPYC).", "Our DFT code, PBEsol+U search for the lowest filling of the orbitals (20 atoms, 4 k-points, spin-polarised, light settings): 9.0 min on 4 vCPUs (Intel Xeon).", "Our DFT code, PBEsol+U single point (20 atoms, 4 k-points, spin-polarised): 22 s on 4 vCPUs (Intel Xeon).", "Together these used 3.6 vCPU-hours."]}}